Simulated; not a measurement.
{"formula": "CaGa2Se4", "space_group": "Fddd", "property": "point defect", "of": {"defect": "Ga on Se's site", "site": ["Se", "32h", 0.0021, 0.0932, 0.2486]}, "method": {"name": "HSE06 supercell at one k-point, with the atoms held where r²SCAN left them after a search in PBEsol, and corrected for its size", "program": "VASP 6.6.1, with our DFT code for the band gap and the permittivities, and pydefect 0.10.1 for the correction"}, "notes": ["The remaining notes are on the crystal's structure and ground state.", "The gap in r²SCAN is typically 20 to 30% too narrow, by our tests."], "caution": "Some of these results are doubtful; see the notes after them.", "values": {"host_band_gap_eV": 3.03, "stable_charges": [3, 2, 1, -1, -2], "further_charges_may_be_stable": true, "transition_levels": [{"charges": "+3/+2", "above_valence_band_eV": 0.5, "below_conduction_band_eV": 2.53}, {"charges": "+2/+1", "above_valence_band_eV": 1.16, "below_conduction_band_eV": 1.88}, {"charges": "+1/-1", "above_valence_band_eV": 1.8, "below_conduction_band_eV": 1.23}, {"charges": "-1/-2", "above_valence_band_eV": 2.36, "below_conduction_band_eV": 0.67}]}, "structure": {"origin_choice": 2, "cell": {"a": 12.737, "b": 21.107, "c": 21.213}, "sites": [["Ca", "8a", 0.125, 0.125, 0.125], ["Ca", "8b", 0.125, 0.125, 0.625], ["Ca", "16g", 0.125, 0.125, 0.3729], ["Ga", "32h", 0.0848, 0.3044, 0.2497], ["Ga", "32h", 0.1237, 0.2612, 0.7506], ["Se", "32h", 0.0021, 0.0932, 0.2486], ["Se", "32h", 0.016, 0.083, 0.7514], ["Se", "32h", -0.0016, 0.2502, 0.1631], ["Se", "32h", 0.0016, 0.2501, 0.6636]], "relaxed_in": "r²SCAN", "starting_structure": "a measured one from the Crystallography Open Database"}, "ground_state": {"method": "r²SCAN", "program": "our DFT code", "energy_above_hull_meV_per_atom": 0, "magnetic_order": "none"}, "notes_on_the_results": {"notes": ["Charges from +3 to −3 were calculated, in a supercell of 56 atoms whose images lie 12.3 Å apart. There, at one mean-value k-point, away from Γ, VASP relaxed 24 defect structures with PBEsol, and then, with r²SCAN, the best at each charge that the defect held. A relaxation stops, often at its first step in the second functional, once it is predicted to gain under 4 meV more in the first or 8 meV in the second, and that gain is counted. One that runs out of steps may have up to 50 meV left. The size correction (after Kumagai and Oba) uses a static permittivity of 9.8 to 12.6 by axis. Of three sites it is on the one that is lowest at a charge of −3, by 0.45 and 0.56 eV in PBEsol. Its other charges were started only there, and on another site its levels may differ. Of the four sites that Se has, only three were calculated.", "VASP then ran HSE06 on seven of the defect's structures and on the perfect cell, with the atoms held. Those are the states that were stable in r²SCAN or might become so, and the hybrid hasn't tested any other charge. The valence-band top is the perfect cell's highest level, moved by r²SCAN's step from its k-point to the true top, and the gap of 3.0 eV is HSE06's by our DFT code.", "As the Fermi level rises through the gap, the defect's charge seems to go from +3 to +2, then +1, then −1, then −2. (+3/+2) lies 0.50 eV above the valence-band top and 2.53 eV below the conduction-band bottom. (+2/+1) lies 1.16 eV above the valence-band top and 1.88 eV below the conduction-band bottom. (+1/−1) lies 1.80 eV above the valence-band top and 1.23 eV below the conduction-band bottom. It takes more than one electron at once (negative U), and there the charge 0 lies 0.12 eV higher. (−1/−2) lies 2.36 eV above the valence-band top and 0.67 eV below the conduction-band bottom.", "Counting from the valence-band top, the study from r²SCAN's energies, in the same gap, has (+3/+2) at 0.35 eV; (+2/+1) at 1.17 eV; (+1/−1) at 1.66 eV; (−1/−2) at 2.18 eV; (−2/−3) at 3.01 eV.", "At a charge of −2, with one unpaired electron and 55% of the atoms' spin on one Ga, it has 3 Ga at 2.36 to 2.43 Å and 2 Ca at 3.21 to 3.31 Å, where Se had 2 Ga at 2.38 to 2.43 Å and 2 Ca at 3.13 Å, and one Ga atom has moved 1.2 Å towards the defect's site. At a charge of −1, it has 2 Ga at 2.48 Å and 2 Ca at 3.08 to 3.30 Å, where Se had 2 Ga at 2.38 to 2.43 Å and 2 Ca at 3.13 Å, and lies 0.4 Å off the site, and one Ga atom has moved 0.8 Å off its site. At a charge of +1, it has 2 Se at 2.68 to 3.23 Å and 3 Ga at 2.73 to 3.01 Å, where Se had 2 Ga at 2.38 to 2.43 Å, 2 Ca at 3.13 Å and 1 Se at 3.41 Å (of which 2 Ca are now 3.34 to 3.54 Å away), and lies 1.1 Å off the site, and 2 Ga atoms have moved 0.6 to 0.7 Å off their sites. At a charge of +2, with one unpaired electron and 56% of the atoms' spin on two Ga, it has 2 Ga at 2.48 to 3.07 Å, 2 Se at 2.51 to 2.73 Å and 1 Ca at 3.30 Å, where Se had 2 Ga at 2.38 to 2.43 Å and 2 Ca at 3.13 Å (of which 1 Ca is now 4.35 Å away and 1 Ga is now 4.55 Å away), and lies 1.5 Å off the site, and 2 Ga atoms have moved 0.9 to 1.0 Å off their sites. At a charge of +3, it has 3 Se at 2.76 to 2.89 Å and 1 Ga at 2.93 Å, where Se had 2 Ga at 2.38 to 2.43 Å and 2 Ca at 3.13 Å (of which 2 Ca are now 3.43 Å away and 1 Ga is now 3.41 Å away), and lies 0.9 Å off the site, and one Ga atom has moved 1.2 Å away from the defect's site.", "No charge more positive than +3 was calculated, though it may reach one, so a level may be missing. Only the nearest neighbours are listed, so longer bonds may be left out.", "The study in r²SCAN has these doubts, which the hybrid hasn't tested. A separate search, for the crystal's doping limits, found this defect lower, with a formation energy at the valence-band top of 0.06 eV at a charge of +3, 1.36 eV at +1 and 5.07 eV at −1, though perhaps on another site. So a stable charge or a level may be missing or wrong here.", "HSE06 often makes so wide a gap too narrow, by a few tenths of an eV or, in the widest, by over 2 eV, so levels may lie further from one edge or both than is given, and one just inside the true gap may be missed.", "The remaining notes are on the crystal's structure and ground state.", "An estimate puts this formula's other structure higher. It rests on a stored DFT result in our DFT code's r²SCAN+rVV10, shifted by a fit to the scale of our DFT code's r²SCAN. Only the shift depends on a structure that a learned potential relaxed."], "on_the_method": {"known_error": "This sort of defect wasn't checked systematically, but donors' levels deeper than 0.1 eV were 0.3 eV from measured ones on average, and anion vacancies' 0.5 eV."}}, "run_times": {"this_property": ["Our DFT code, r²SCAN single point (56 atoms, 2×2×2 k-mesh): 39 s on 4 vCPUs (AMD EPYC).", "Our DFT code, HSE06 single point with band energies (56 atoms, 4 k-points, bands at 3 k-points): 15 min on 32 vCPUs (AMD EPYC).", "Our DFT code, r²SCAN single point with band energies (56 atoms, 3×3×3 k-mesh, bands at 4 k-points): 35 s on 16 vCPUs (AMD EPYC).", "Our DFT code, r²SCAN DFPT Γ-point phonons, permittivity and Born charges with their ground state (56 atoms, 16 k-points, further k-points of its own for the field's response): 9.6 min on 16 vCPUs (AMD EPYC).", "pydefect, finite-size charge corrections, 33 runs: 2 to 4 s each on 4 vCPUs, summing to 83 s.", "Its runs, timed or not, include those on the perfect crystal, and the semilocal search for the defect's structures."]}}